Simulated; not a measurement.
{"formula": "BaTiTeO6", "space_group": "P312", "property": "dielectric response", "method": {"name": "r²SCAN perturbation theory, at 0 K", "program": "dft", "known_error": "In our tests against measurements, in r²SCAN, electronic permittivities under 5, in transition metals' compounds, were typically 10% off (4 crystals), and static ones under 20 were 4% off (85, mostly measured at room temperature)."}, "notes": ["The indices and the reflectance, at normal incidence, hold well below the gap and above the vibrations, and the polarisability is by Clausius and Mossotti's relation. A single permittivity is a mean over directions, and the single index and the reflectance follow from the mean electronic permittivity. The principal indices are listed lowest first, and the birefringence is their spread.", "Tensors have x along a and y in the plane of a and b, and a Born tensor is that of the atom at its site's listed position, with a row for each direction of the field.", "The listed frequencies are harmonic, at Γ and transverse, with each degenerate set given once. Stability away from Γ wasn't calculated.", "The static permittivity is for a cell that keeps its shape, so it leaves out any part from a piezoelectric strain.", "The values leave out spin–orbit coupling.", "The remaining notes are on the crystal's structure and ground state.", "The gap in r²SCAN is typically 20 to 30% too narrow, by our tests."], "values": {"static_permittivity": 12.8, "electronic_permittivity": 3.7, "ionic_permittivity": 9.1, "refractive_index": 1.92, "principal_refractive_indices": [1.753, 2.004, 2.004], "birefringence": 0.251, "reflectance_below_the_gap": 0.1, "electronic_polarisability_Å3_per_formula_unit": 15.4, "static_permittivity_tensor": [[14.4, 0, 0], [0, 14.4, 0], [0, 0, 9.66]], "electronic_permittivity_tensor": [[4.02, 0, 0], [0, 4.02, 0], [0, 0, 3.07]], "born_charges_e": [{"site": "Ba", "mean": 2.89, "tensor": [[2.53, 0, 0], [0, 2.53, 0], [0, 0, 3.6]]}, {"site": "Ti", "mean": 4.65, "tensor": [[5.54, 0, 0], [0, 5.54, 0], [0, 0, 2.86]]}, {"site": "Te", "mean": 4.92, "tensor": [[5.97, 0, 0], [0, 5.97, 0], [0, 0, 2.8]]}, {"site": "O", "mean": -2.07, "tensor": [[-1.59, 0.29, 0.46], [0.2, -3.09, -0.29], [0.51, -0.16, -1.54]]}], "infrared_active_frequencies_cm-1": [94, 102, 146, 195, 242, 317, 365, 424, 489, 549, 562, 618, 674], "permittivity_that_each_adds": [1.94, 1.67, 0.04, 0.14, 0.08, 2.06, 0.36, 1.38, 0.82, 0.19, 0.16, 0.2, 0.06], "other_optical_frequencies_cm-1": [273, 661, 693], "highest_polar_longitudinal_frequency_cm-1": 723}, "structure": {"cell": {"a": 5.233, "c": 5.748}, "sites": [["Ba", "1a", 0, 0, 0], ["Ti", "1d", "1/3", "2/3", 0.5], ["Te", "1f", "2/3", "1/3", 0.5], ["O", "6l", 0.3937, 0.0057, 0.6904]], "relaxed_in": "r²SCAN", "starting_structure": "a calculated one, made by putting other elements into a structure from the Materials Project or the Crystallography Open Database and relaxing it with the learned potential PET-OMat"}, "ground_state": {"method": "r²SCAN", "program": "dft", "energy_above_hull_meV_per_atom": 0, "magnetic_order": "none"}, "notes_on_the_results": {"notes": ["Of the 9.10 that the ions add to the mean permittivity, 2.06 comes from the vibration at 317 cm⁻¹ (kinetic energy 80% O and 13% Te), 1.94 from that at 94 cm⁻¹ (66% Ba, 16% Te and 13% O) and 1.67 from that at 102 cm⁻¹ (48% Ba, 29% Te and 20% O). The polar vibrations' mean frequency, weighted by what each adds and taken over inverse squares, is 146 cm⁻¹.", "The lowest optical vibration's kinetic energy is 66% Ba, 16% Te and 13% O, and the highest one's 100% O."]}, "run_times": {"this_property": ["r²SCAN DFPT Γ-point phonons, permittivity and Born charges with their ground state (9 atoms, 5×5×5 k-mesh, further k-points of its own for the field's response): 22 s on 16 vCPUs (AMD EPYC)."]}}